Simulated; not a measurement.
{"formula": "SrNp(PO4)2", "space_group": "Cmce", "property": "magnetic ground state among collinear orders", "method": {"name": "r²SCAN", "program": "dft", "known_error": "On compounds of Ce, Yb and the actinides in our tests, it told rightly whether a magnet has a net moment or is an antiferromagnet in 29 of 41, and gave moments to 30 of 43 that have no magnetic order."}, "notes": ["The moments are spins alone, and a site's is that within a sphere whose radius is about 0.4 of its atom's shortest bond.", "The values with spin–orbit coupling rest on a further run, with no atom moved and the spins started along c. All the others leave it out. A small change in an actinide's spin doesn't show that the coupling matters little.", "A partly filled 5f shell has several states in r²SCAN, and a calculation can end in one that is up to 0.1 eV per atom above the lowest, with another gap and another ranking of the magnetic orders.", "The moments on neptunium are the spins alone, without the orbital moment, which opposes the spin and is usually as large or larger. The real moments on neptunium, and their order, may be quite different, or they may vanish.", "r²SCAN puts the filled 5f levels of neptunium too high and the empty ones too low, so the real gap may be much wider than r²SCAN's, as it was by 1.5 to 2 eV in our tests of three dioxides.", "With spin–orbit coupling a gap in r²SCAN is usually too narrow, so it needn't be nearer the real one than the gap without."], "caution": "Some of these results are doubtful; see the notes after them.", "structure": {"cell": {"a": 10.539, "b": 8.953, "c": 13.3}, "sites": [["Sr", "8e", 0.25, 0.0184, 0.25], ["Np", "8f", 0, 0.2272, 0.0932], ["P", "8d", 0.2739, 0, 0], ["P", "8f", 0, 0.1802, 0.8182], ["O", "8f", 0, 0.008, 0.8127], ["O", "8f", 0, 0.234, 0.9269], ["O", "16g", 0.116, 0.2369, 0.7587], ["O", "16g", 0.1424, 0.0821, 0.5772], ["O", "16g", 0.1911, 0.105, 0.0637]], "relaxed_in": "r²SCAN", "starting_structure": "a calculated one from the Materials Project"}, "values": {"magnetic_order": "antiferromagnetic", "kind_of_order_is_decided_in_this_method": false, "net_moment_μB_per_formula_unit": 0.0, "site_moments_μB": {"Np": [2.6, -2.6]}, "with_spin_orbit": {"sizes_of_spin_moments_μB": {"Np": 2.47}}, "without_it_on_the_same_k_points": {"sizes_of_spin_moments_μB": {"Np": 2.6}}, "list_of_orders": [{"order": "spins opposed in all of the Np–Np pairs at 4.77 Å, all at 5.48 Å, none at 5.84 Å and all at 6.12 Å", "energy_meV_per_magnetic_atom": -0.4}, {"order": "the ground state's order (spins opposed in all of the Np–Np pairs at 4.77 Å, all at 5.48 Å, all at 5.84 Å and all at 6.12 Å)", "energy_meV_per_magnetic_atom": -0.3}, {"order": "spins opposed in all of the Np–Np pairs at 4.77 Å, none at 5.48 Å, half at 5.84 Å and half at 6.12 Å", "energy_meV_per_magnetic_atom": -0.3}, {"order": "spins opposed in all of the Np–Np pairs at 4.77 Å, all at 5.48 Å, all at 5.84 Å and none at 6.12 Å", "energy_meV_per_magnetic_atom": -0.2}, {"order": "parallel spins", "energy_meV_per_magnetic_atom": 0}]}, "ground_state": {"method": "r²SCAN", "program": "dft", "energy_above_hull_meV_per_atom": 0}, "notes_on_the_results": {"notes": ["By their coarse meshes of k-points, the list's energies can be several meV off.", "The lowest orders that were compared lie within 1 meV per magnetic atom of each other, so in this method the crystal would order only below about 10 K, if at all, unless other pairs of spins couple more strongly.", "The magnetic order is undecided, since the lowest states are too close to rank with confidence. One of them has a net moment of 1.5 μB per formula unit, and the values are for another. Spins are opposed in all of the Np–Np pairs at 4.77 Å and in all at 5.48 Å. The spins form alternating (110) layers, 3.4 Å apart.", "This is the lowest state found from 12 collinear starts. The list's distances and energies, per Np, are from rougher runs with fewer k-points, on the structure relaxed from parallel spins. With the full k-points, and relaxed only where that promised a gain, this state lies 0.4 meV per Np below parallel spins. Relaxing this order promised next to no gain, so its structure is the one to which the parallel start relaxed. The order that is lowest in the list has no final run to set against this one, so the pattern of the opposed spins is in doubt. The gap depends on the order: in r²SCAN and on the same k-points, another state, with a net moment of 1.5 μB per formula unit, has a gap that is 0.10 eV narrower. In the rougher runs, an opposed order at −0.4 meV per Np has a gap in r²SCAN that is 0.16 eV wider than parallel spins'. The list leaves out further states, from −0.2 up.", "The ground state's band edges weren't searched for again with spin–orbit coupling, so its gap with that may be too wide."]}}